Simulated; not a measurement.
{"formula": "SrAl(PO4)2", "space_group": "P-3m1", "property": "magnetocrystalline anisotropy and orbital moments", "method": {"name": "r²SCAN with spin–orbit coupling, by second variation with a local stand-in for r²SCAN's exchange–correlation kernel in the spins' response", "program": "dft", "known_error": "On 20 ferromagnetic metals in our tests, given their measured structures and orders, it had the measured easy direction for 15 and the anisotropy constant within a factor of two for 10, but another order can reverse its sign."}, "notes": ["These values belong to the calculated collinear order, which may well not be the real one, and another order would have others.", "The finest k-mesh has 2,304 points, with 91 empty bands and a smearing of 0.1 eV.", "An element's sites are numbered as they come in the structure.", "The remaining notes are on the crystal's structure and ground state.", "r²SCAN can give a metal moments that are too large, or that the real one lacks, and can choose the wrong order."], "caution": "The crystal's structure or ground state is in some doubt; see the notes after the results.", "structure": {"cell": {"a": 5.052, "c": 6.795}, "sites": [["Sr", "1a", 0, 0, 0], ["Al", "1b", 0, 0, 0.5], ["P", "2d", "1/3", "2/3", 0.2614], ["O", "2d", "1/3", "2/3", 0.0359], ["O", "6i", 0.1677, 0.8323, 0.3314]], "relaxed_in": "r²SCAN", "starting_structure": "a calculated one from the Alexandria database"}, "values": {"anisotropy_constant_MJ_per_m3": null}, "ground_state": {"method": "r²SCAN", "program": "dft", "energy_above_hull_meV_per_atom": 95, "magnetic_order": "ferromagnetic", "kind_of_order_is_decided_in_this_method": false}, "notes_on_the_results": {"notes": ["None of the figures below is given as a value, since it is an oxide or a halide that comes out as a metal, which is often false and then spoils the anisotropy.", "Spin–orbit coupling is added to the collinear state by second variation. In r²SCAN the spin moments within atomic spheres are O1 0.16, O2 0.08 μB. The net spin moment gives μ₀M = 0.08 T.", "The easy axis comes out as c. Spins at right angles to it, along a, cost 0.0027 meV per magnetic atom more, so K = 0.0230 MJ/m³, to within about 0.0013 from the k-points and their smearing.", "Orbital moments within atomic spheres, in second variation, with the spins along c and then along a, and positive where parallel to the atom's spin: O1 0.004 and 0.000 μB.", "The remaining notes are on the crystal's structure and ground state.", "The magnetic order is undecided, since a rougher run with opposed spins, which are slight within the atomic spheres, ended near or below parallel spins and wasn't followed up.", "The ground state's Fermi level lies about 0.3 eV below a gap of about 6.4 eV, with 1 hole between them for every 12 atoms. The crystal's carriers and moments are those of holes in its anions' p bands. A functional without exact exchange spreads such holes too far, and so can a hybrid on the same symmetric structure. A real crystal would probably trap them, on single anions or in bonds between two, and not be a magnetic metal."]}, "run_times": {"this_property": ["r²SCAN single point with force-theorem magnetic anisotropy, 2 runs (12 atoms, 288 k-points, spin-polarised): 24 s and 99 s (2,304-point k-mesh for the non-self-consistent bands) on 16 vCPUs (AMD EPYC).", "pymatgen, Ewald sums of magnetic dipoles: 1 s on 4 vCPUs (AMD EPYC).", "Together these used 33 vCPU-minutes."]}}